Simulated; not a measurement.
{"formula": "Ba3NiTa2O9", "space_group": "P-3m1", "property": "relaxed structure and ground state", "method": {"name": "r²SCAN", "program": "dft", "spin_orbit_shift_from": {"band gap": "r²SCAN+SOC", "formation energy": "r²SCAN+SOC"}, "in_general": "The crystal is relaxed with density functional theory in a plane-wave PAW code, using r²SCAN, a meta-GGA functional, with spin. DFT starts from a learned potential's guess (PET-MAD or PET-OMat) where that lies near the starting structure, and from the starting structure too where the guess goes far. A few collinear magnetic orders are tried wherever a moment survives, and the relaxation keeps the starting symmetry unless such an order lowers it. All this is at 0 K, for perfectly ordered crystals, without zero-point energy, spin–orbit coupling, a Hubbard U or long-range dispersion forces."}, "structure": {"cell": {"a": 5.757, "c": 7.083}, "sites": [["Ba", "1a", 0, 0, 0], ["Ba", "2d", "1/3", "2/3", 0.3388], ["Ni", "1b", 0, 0, 0.5], ["Ta", "2d", "1/3", "2/3", 0.823], ["O", "3e", 0.5, 0, 0], ["O", "6i", 0.1712, 0.8288, 0.6746]], "relaxed_in": "r²SCAN", "starting_structure": "a measured one from the Crystallography Open Database", "before_relaxation": {"space_group": "P-3m1", "cell": {"a": 5.755, "c": 7.075}, "sites": [["Ba", "1a", 0, 0, 0], ["Ba", "2d", "1/3", "2/3", 0.3365], ["Ni", "1b", 0, 0, 0.5], ["Ta", "2d", "1/3", "2/3", 0.8226], ["O", "3e", 0.5, 0, 0], ["O", "6i", 0.1695, 0.8305, 0.6743]]}}, "values": {"volume_Å3_per_atom": 13.56, "density_g_per_cm3": 7.98, "formation_energy_eV_per_atom": -3.054, "cohesive_energy_eV_per_atom": 6.54, "band_gap_eV": 3.15, "least_direct_gap_eV": 3.15, "formation_energy_with_spin_orbit_eV_per_atom": -3.052, "band_gap_with_spin_orbit_eV": 3.12, "magnetic_order": "antiferromagnetic", "net_spin_moment_μB_per_formula_unit": 0.0, "largest_atomic_spin_moment_μB": 1.69}, "measured": ["Measured at an unlisted temperature: a = 5.755 Å and c = 7.075 Å (Lufaso, Chemistry of Materials, 2004; COD 4000402). The relaxed volume is 0.2% larger. In the measured cell, the relaxed fractional coordinates put every atom within 0.02 Å of its measured place."], "notes_on_the_results": {"notes": ["Relaxed Ba₃NiTa₂O₉: space group P-3m1, 15 atoms in the primitive cell, 13.56 Å³ per atom, 7.98 g/cm³", "Neighbours: Ba1 has 12 O (6 at 2.87 and 6 at 2.88 Å) [BaO₁₂ cuboctahedron]. Ba2 has 12 O (9 at 2.88 and 3 at 2.92 Å) [BaO₁₂ cuboctahedron]. Ni has 6 O at 2.11 Å [NiO₆ octahedron]. Ta has 6 O (3 at 1.93 and 3 at 2.08 Å) [TaO₆ octahedron]. O1 has 2 Ta at 2.08 Å (180° apart) and 4 Ba (2 at 2.88 and 2 at 2.92 Å). O2 has 1 Ta at 1.93 Å, 1 Ni at 2.11 Å (Ta–O–Ni 177°) and 4 Ba (1 at 2.87 and 3 at 2.88 Å). The shortest Ba–Ta distance is 3.43 Å and Ba–Ni 3.51 Å.", "Formation energy: −3.054 eV per atom, from bcc Ba (space group Im-3m), ferromagnetic fcc Ni (space group Fm-3m), bcc Ta (space group Im-3m) and O₂ molecules.", "Magnetism: antiferromagnetic, with no net moment. Spins are opposed in 2/3 of the Ni–Ni pairs at 5.76 Å and in none at 7.08 Å. The spins form alternating (100) layers, 5.0 Å apart. The moments within atomic spheres, whose radii are about 0.4 of each atom's shortest bond and so grow with it, are Ni ±1.69, O2 ±0.04 μB.", "This is the lowest state found from five collinear starts. On the structure relaxed from parallel spins, rougher runs with fewer k-points give the states these energies in meV per Ni, by the share of Ni–Ni pairs that are opposed: this order (2/3 at 5.76 Å and none at 7.08 Å), −2.3; 2/3 at 5.76 Å and all at 7.08 Å, −1.1; none at 5.76 Å and all at 7.08 Å, −1.0; parallel, 0. With the full k-points, and relaxed only where that promised a gain, this state lies 1.4 meV per Ni below parallel spins. This order promised next to none, so its structure is the one to which the parallel start relaxed. The list leaves out the state without moments, which lies at +1873.", "Band gap (r²SCAN): 3.15 eV, direct. That is in the zone of the magnetic cell, which is twice as large as the crystal's primitive cell and folds its bands.", "Band gap in r²SCAN, with spin–orbit coupling: 3.12 eV, against 3.15 eV without it.", "Spin moments in μB with the coupling (and without it, on the same k-mesh), started from the ground state's own along c: Ni 1.69 (1.69). Orbital moments aren't counted.", "In r²SCAN the coupling raises the formation energy by 0.002 eV per atom, to −3.052."]}, "run_times": {"this_calculation": ["r²SCAN single point, 7 runs: from 12 s (15 atoms, 36 k-points, light settings) to 37 s (30 atoms, 18 k-points, spin-polarised) on 4 vCPUs (Intel Xeon), summing to 2.8 min.", "r²SCAN single point, 4 runs (spin-polarised): from 6 s (15 atoms, 243 k-points) to 29 s (30 atoms, 144 k-points) on 16 vCPUs (AMD EPYC), summing to 51 s.", "r²SCAN relaxation (15 atoms, 4×4×4 k-mesh, spin-polarised, 6 steps): 9 s on 16 vCPUs (AMD EPYC).", "r²SCAN single point with band energies, 2 runs (30 atoms, 144 k-points, spin-polarised): 33 s (bands at 26 k-points) and 2.2 min (bands at 72 k-points) on 16 vCPUs.", "r²SCAN+SOC single point with band energies (30 atoms, 18 k-points, bands at 13 k-points): 1.8 min on 16 vCPUs (AMD EPYC).", "Together these used 1.7 vCPU-hours."]}}